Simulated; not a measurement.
{"series": "Wet etching of Ge(GeH₃)(OH)F–GeH₃, with 3 further water molecules", "what_changes": "the etchant", "about": "These values are gathered from the members' own records, and the series may have further members that aren't given here. A pair of members is compared in the methods that have both. The methods disagree on it if two put it in opposite orders, each by more than any stated margin, and it's otherwise too close to tell if one is within that margin. Signs are counted likewise. A percentage is null where the mean size is within the margin. Agreement between methods doesn't show that they're right.", "quantities": [{"quantity": "the free-energy barrier at 25 °C, in kJ/mol, as the largest rise from the separate reactants, their complex or an intermediate", "methods_and_checks": ["Each cluster is a free molecule, whose name gives the bond that breaks after a dash, or as atoms 1 and 2 of its SMILES, and one step's rate isn't a film's etch rate. The functionals' values are def2-TZVPD single points by PySCF 2.15.1, in SMD water unless another continuum is named, on B3LYP-D4's structures, which a learned potential proposed, and with B3LYP-D4's vibrations. Any CCSD(T) is Psi4 1.11's DLPNO, with MP2's correction to the basis limit and ωB97M-V's solvation. The separate reactants are the cluster alone, and the etchant with its waters, each at 1 mol/L but for water, which is pure. Every method's barrier is along the path whose top is the lowest found by ωB97M-V, though it may start from a minimum beside that path, and every method's highest free energy is on that same path, which needn't be the lowest by the other methods. These calculations missed their check against measurements. ωB97M-V's barriers are 13 kJ/mol (17%) off on average for molecules in water, and order 49 of 53 clearly different pairs rightly, but its differences are about as far off as the measured ones are large. Against films' etch rates it's 27 kJ/mol (30%) off for Si, Ge and their compounds, and 44 (54%) too low for metals' oxides. It orders only 24 of 35 clear pairs of films rightly, and wrongly makes nitride faster than silica in dilute HF, and Ge slower than Si in H₂O₂.", {"for": ["OH⁻"], "about": "Water's own path also runs in such a bath, so a barrier above water's doesn't mean that this etchant slows the step."}, {"for": ["H₂O₂, as an oxidant", "HO₂⁻, as an oxidant", "peracetic acid, as an oxidant"], "about": "In our oxidations by peroxides, ωB97M-V is on average 14 kJ/mol (about 12% of the barrier) above CCSD(T) at 100 highest saddles whose O–O is over 1.7 Å, by up to 49, but on average level with it at 292 shorter ones. So a barrier with a long O–O is probably too high, and its choice between two mechanisms with unlike O–O lengths is unreliable."}, {"for": ["H₂O₂, as an oxidant", "HO₂⁻, as an oxidant", "peracetic acid, as an oxidant"], "about": "The products' complex is the lowest oxidised form that was found, which may lie further steps beyond the last saddle."}], "members": [{"member": "water", "note": "Associative.", "ωB97M-V": 138.0, "PBE0-D3(BJ)": 133.1, "r²SCAN-D4": 127.0, "LC-ωPBE-D3(BJ)": 151.8, "ωB97M-V in C-PCM": 144.5}, {"member": "OH⁻", "note": "Associative.", "ωB97M-V": 80.0, "PBE0-D3(BJ)": 70.6, "r²SCAN-D4": 62.9, "LC-ωPBE-D3(BJ)": 85.1, "ωB97M-V in C-PCM": 67.0}, {"member": "HF", "note": "Associative.", "ωB97M-V": 138.6, "PBE0-D3(BJ)": 140.8, "r²SCAN-D4": 131.9, "LC-ωPBE-D3(BJ)": 158.2, "ωB97M-V in C-PCM": 150.1}, {"member": "F⁻", "note": "Associative.", "ωB97M-V": 120.9, "LC-ωPBE-D3(BJ)": 149.3}, {"member": "HF₂⁻", "note": "Associative. Its record lists a doubt.", "ωB97M-V": 134.4, "PBE0-D3(BJ)": 132.1, "r²SCAN-D4": 122.7, "LC-ωPBE-D3(BJ)": 155.2, "ωB97M-V in C-PCM": 132.2}, {"member": "H₂O₂, as an oxidant", "note": "Oxidation in several steps.", "ωB97M-V": 119.1, "PBE0-D3(BJ)": 104.6, "r²SCAN-D4": 69.6, "LC-ωPBE-D3(BJ)": 139.6, "ωB97M-V in C-PCM": 112.2}, {"member": "HO₂⁻, as an oxidant", "note": "Oxidation in several steps.", "ωB97M-V": 75.3, "PBE0-D3(BJ)": 59.3, "r²SCAN-D4": 27.7, "LC-ωPBE-D3(BJ)": 101.5, "ωB97M-V in C-PCM": 81.4}, {"member": "peracetic acid, as an oxidant", "note": "Oxidation in several steps. Its record lists a doubt.", "ωB97M-V": 105.5, "PBE0-D3(BJ)": 85.5, "r²SCAN-D4": 48.8, "LC-ωPBE-D3(BJ)": 127.2, "ωB97M-V in C-PCM": 107.9}]}, {"quantity": "the path's highest free energy above the separate reactants at 25 °C, in kJ/mol", "methods_and_checks": ["Each cluster is a free molecule, whose name gives the bond that breaks after a dash, or as atoms 1 and 2 of its SMILES, and one step's rate isn't a film's etch rate. The functionals' values are def2-TZVPD single points by PySCF 2.15.1, in SMD water unless another continuum is named, on B3LYP-D4's structures, which a learned potential proposed, and with B3LYP-D4's vibrations. Any CCSD(T) is Psi4 1.11's DLPNO, with MP2's correction to the basis limit and ωB97M-V's solvation. The separate reactants are the cluster alone, and the etchant with its waters, each at 1 mol/L but for water, which is pure. Every method's barrier is along the path whose top is the lowest found by ωB97M-V, though it may start from a minimum beside that path, and every method's highest free energy is on that same path, which needn't be the lowest by the other methods. These calculations missed their check against measurements. ωB97M-V's barriers are 13 kJ/mol (17%) off on average for molecules in water, and order 49 of 53 clearly different pairs rightly, but its differences are about as far off as the measured ones are large. Against films' etch rates it's 27 kJ/mol (30%) off for Si, Ge and their compounds, and 44 (54%) too low for metals' oxides. It orders only 24 of 35 clear pairs of films rightly, and wrongly makes nitride faster than silica in dilute HF, and Ge slower than Si in H₂O₂.", {"for": ["OH⁻"], "about": "Water's own path also runs in such a bath, so a barrier above water's doesn't mean that this etchant slows the step."}, {"for": ["H₂O₂, as an oxidant", "HO₂⁻, as an oxidant", "peracetic acid, as an oxidant"], "about": "In our oxidations by peroxides, ωB97M-V is on average 14 kJ/mol (about 12% of the barrier) above CCSD(T) at 100 highest saddles whose O–O is over 1.7 Å, by up to 49, but on average level with it at 292 shorter ones. So a barrier with a long O–O is probably too high, and its choice between two mechanisms with unlike O–O lengths is unreliable."}, {"for": ["H₂O₂, as an oxidant", "HO₂⁻, as an oxidant", "peracetic acid, as an oxidant"], "about": "The products' complex is the lowest oxidised form that was found, which may lie further steps beyond the last saddle."}], "members": [{"member": "water", "ωB97M-V": 138.0, "PBE0-D3(BJ)": 133.1, "r²SCAN-D4": 127.0, "LC-ωPBE-D3(BJ)": 151.8, "ωB97M-V in C-PCM": 144.5}, {"member": "OH⁻", "ωB97M-V": 67.0, "PBE0-D3(BJ)": 66.0, "r²SCAN-D4": 50.7, "LC-ωPBE-D3(BJ)": 77.5, "ωB97M-V in C-PCM": 49.1}, {"member": "HF", "ωB97M-V": 138.6, "PBE0-D3(BJ)": 140.8, "r²SCAN-D4": 131.9, "LC-ωPBE-D3(BJ)": 158.2, "ωB97M-V in C-PCM": 150.1}, {"member": "F⁻", "ωB97M-V": 120.9, "LC-ωPBE-D3(BJ)": 149.3}, {"member": "HF₂⁻", "ωB97M-V": 134.4, "PBE0-D3(BJ)": 132.1, "r²SCAN-D4": 122.7, "LC-ωPBE-D3(BJ)": 155.2, "ωB97M-V in C-PCM": 132.2}, {"member": "H₂O₂, as an oxidant", "ωB97M-V": 119.1, "PBE0-D3(BJ)": 104.6, "r²SCAN-D4": 69.6, "LC-ωPBE-D3(BJ)": 139.6, "ωB97M-V in C-PCM": 112.2}, {"member": "HO₂⁻, as an oxidant", "ωB97M-V": 74.2, "PBE0-D3(BJ)": 59.3, "r²SCAN-D4": 27.5, "LC-ωPBE-D3(BJ)": 101.5, "ωB97M-V in C-PCM": 61.2}, {"member": "peracetic acid, as an oxidant", "ωB97M-V": 105.5, "PBE0-D3(BJ)": 85.5, "r²SCAN-D4": 48.8, "LC-ωPBE-D3(BJ)": 127.2, "ωB97M-V in C-PCM": 107.9}]}, {"quantity": "the free energy of the whole reaction with the neutral reagent, between separate molecules with no explicit water at 25 °C, in kJ/mol", "methods_and_checks": ["Each cluster is a free molecule, whose name gives the bond that breaks after a dash, or as atoms 1 and 2 of its SMILES, and one step's rate isn't a film's etch rate. The functionals' values are def2-TZVPD single points by PySCF 2.15.1, in SMD water unless another continuum is named, on B3LYP-D4's structures, which a learned potential proposed, and with B3LYP-D4's vibrations. Any CCSD(T) is Psi4 1.11's DLPNO, with MP2's correction to the basis limit and ωB97M-V's solvation. The separate reactants are the cluster alone, and the etchant with its waters, each at 1 mol/L but for water, which is pure.", "Against eight measured equilibria, ωB97M-V's net reactions are 28 kJ/mol (109%) too favourable for the four in which HF replaces a borate's OH, and 6 (47%) off on average for the rest.", {"for": ["HF"], "about": "Against the NBS tables (Wagman et al., J. Phys. Chem. Ref. Data 11, Suppl. 2, 1982), ωB97M-V in SMD hydrates a lone HF 14 kJ/mol (43%) too weakly, and a water 4 kJ/mol (16%) too strongly, which by itself makes the side with HF too high."}], "members": [{"member": "water", "ωB97M-V": -24.2, "PBE0-D3(BJ)": -12.7, "r²SCAN-D4": -24.4, "LC-ωPBE-D3(BJ)": -20.5, "CCSD(T)": -19.8, "ωB97M-V in C-PCM": -25.9}, {"member": "HF", "ωB97M-V": -52.9, "PBE0-D3(BJ)": -39.0, "r²SCAN-D4": -53.5, "LC-ωPBE-D3(BJ)": -47.8, "CCSD(T)": -44.2, "ωB97M-V in C-PCM": -50.1}, {"member": "H₂O₂, as an oxidant", "ωB97M-V": -375.8, "PBE0-D3(BJ)": -359.4, "r²SCAN-D4": -370.0, "LC-ωPBE-D3(BJ)": -374.9, "CCSD(T)": -383.1, "ωB97M-V in C-PCM": -371.4}, {"member": "peracetic acid, as an oxidant", "ωB97M-V": -379.2, "PBE0-D3(BJ)": -360.4, "r²SCAN-D4": -363.9, "LC-ωPBE-D3(BJ)": -379.3, "CCSD(T)": -383.8, "ωB97M-V in C-PCM": -372.9}], "agreement": {"margin": 4.0, "all methods": {"on_each_member's_sign": {"agree": 4, "disagree": 0}, "on_each_pair's_order": {"agree": 5, "disagree": 1}}, "PBE0-D3(BJ) against ωB97M-V": {"on_each_member's_sign": {"agree": 4, "disagree": 0}, "on_each_pair's_order": {"agree": 5, "disagree": 0, "too_close_to_tell": 1}, "mean_difference": 15.2, "mean_absolute_difference_as_percent_of_the_mean_size": 7.3, "mean_absolute_difference_in_changes_between_members_as_percent_of_their_mean_size": 1.8}, "r²SCAN-D4 against ωB97M-V": {"on_each_member's_sign": {"agree": 4, "disagree": 0}, "on_each_pair's_order": {"agree": 5, "disagree": 0, "too_close_to_tell": 1}, "mean_difference": 5.08, "mean_absolute_difference_as_percent_of_the_mean_size": 2.6, "mean_absolute_difference_in_changes_between_members_as_percent_of_their_mean_size": 3.9}, "LC-ωPBE-D3(BJ) against ωB97M-V": {"on_each_member's_sign": {"agree": 4, "disagree": 0}, "on_each_pair's_order": {"agree": 5, "disagree": 0, "too_close_to_tell": 1}, "mean_difference": 2.4, "mean_absolute_difference_as_percent_of_the_mean_size": 1.2, "mean_absolute_difference_in_changes_between_members_as_percent_of_their_mean_size": 1.3}, "CCSD(T) against ωB97M-V": {"on_each_member's_sign": {"agree": 4, "disagree": 0}, "on_each_pair's_order": {"agree": 5, "disagree": 0, "too_close_to_tell": 1}, "mean_difference": 0.3, "mean_absolute_difference_as_percent_of_the_mean_size": 3.0, "mean_absolute_difference_in_changes_between_members_as_percent_of_their_mean_size": 4.1}, "ωB97M-V in C-PCM against ωB97M-V": {"on_each_member's_sign": {"agree": 4, "disagree": 0}, "on_each_pair's_order": {"agree": 5, "disagree": 0, "too_close_to_tell": 1}, "mean_difference": 2.95, "mean_absolute_difference_as_percent_of_the_mean_size": 1.8, "mean_absolute_difference_in_changes_between_members_as_percent_of_their_mean_size": 1.8}}}]}